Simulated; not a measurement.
{"formula": "GdCuO3", "space_group": "Pnma", "property": "electronic permittivity and Born charges", "method": {"name": "HSE06 perturbation theory, with the ions held, on the structure from r²SCAN, in its magnetic order", "program": "dft", "known_error": "In our tests of HSE06 on 15 magnetic insulators, beside four in which it gave no value or didn't finish, the electronic permittivity was typically 6% from the measured one, and no crystal's mean error was much over 10%, except in two compounds of Eu, whose values were 20 and 51% too high."}, "notes": ["The indices and the reflectance, at normal incidence, hold well below the gap and above the vibrations, and the polarisability is by Clausius and Mossotti's relation. A single permittivity is a mean over directions, and the single index and the reflectance follow from the mean electronic permittivity. The principal indices are listed lowest first, and the birefringence is their spread.", "Tensors have x along a and y in the plane of a and b, and a Born tensor is that of the atom at its site's listed position, with a row for each direction of the field. An element's sites are numbered in the structure's order.", "The structure's stability wasn't tested in HSE06.", "The remaining notes are on the crystal's structure and ground state.", "r²SCAN can choose the wrong magnetic order, or give one to a crystal that really has none."], "caution": "Some of these results are doubtful; see the notes after them.", "structure": {"cell": {"a": 6.292, "b": 7.027, "c": 5.253}, "sites": [["Gd", "4c", 0.1034, 0.25, 0.4747], ["Cu", "4a", 0, 0, 0], ["O", "4c", 0.4608, 0.25, 0.6132], ["O", "8d", 0.1554, 0.5476, 0.7113]], "relaxed_in": "r²SCAN", "starting_structure": "a calculated one from the Open Quantum Materials Database"}, "values": {"electronic_permittivity": 6.33, "refractive_index": 2.52, "principal_refractive_indices": [2.302, 2.497, 2.732], "birefringence": 0.431, "reflectance_below_the_gap": 0.186, "electronic_polarisability_Å3_per_formula_unit": 8.87, "electronic_permittivity_tensor": [[5.3, 0, 0], [0, 7.47, 0], [0, 0, 6.24]], "born_charges_e": [{"site": "Gd", "mean": 3.9, "tensor": [[3.71, 0, -0.47], [0, 3.75, 0], [1.15, 0, 4.24]]}, {"site": "Cu", "mean": 2.33, "tensor": [[1.81, -0.24, -0.26], [-0.58, 3.05, -0.96], [-0.04, 0.26, 2.13]]}, {"site": "O1", "mean": -1.97, "tensor": [[-1.46, 0, 0.19], [0, -3.24, 0], [-0.01, 0, -1.21]]}, {"site": "O2", "mean": -2.13, "tensor": [[-2.03, 0.14, 0.35], [0.06, -1.78, -0.07], [-0.14, 0.02, -2.58]]}]}, "ground_state": {"method": "r²SCAN", "program": "dft", "energy_above_hull_meV_per_atom": 28, "magnetic_order": "antiferromagnetic", "kind_of_order_is_decided_in_this_method": false}, "notes_on_the_results": {"notes": ["Where the gap without exact exchange is narrow or closed, as it is here, HSE06's electronic permittivity can be far off.", "The remaining notes are on the crystal's structure and ground state.", "Learned potentials relaxed some other structures of this formula and put them higher, and DFT didn't calculate them, so one may still be lower.", "The magnetic order is undecided, since the lowest states are too close to rank with confidence.", "In r²SCAN, a gap as narrow as this crystal's is often half the real one, or less."]}, "run_times": {"this_property": ["HSE06 single point (20 atoms, 36 k-points, spin-polarised): 63 s on 16 vCPUs (AMD EPYC).", "HSE06 DFPT permittivity and Born charges with their ground state (20 atoms, 36 k-points, further k-points of its own for the field's response, spin-polarised): 10 min on 32 vCPUs (AMD EPYC).", "Together these used 5.8 vCPU-hours."]}}